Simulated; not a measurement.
{"formula": "CoInSn", "space_group": "F-43m", "property": "Bader charges", "method": {"name": "r²SCAN, with Bader's analysis of the density", "program": "our DFT code", "known_error": "In our tests on over 100 crystals, our DFT code's and VASP's mean charges of an element differed by 0.01 e in the median, and by about 0.3 e at most, in perchlorates, where our DFT code's match a calculation with all the electrons."}, "notes": ["A Bader charge is not an oxidation state: in a salt it's usually smaller, and in an alloy it also counts how the atoms share the space.", "Our own script averages the atoms' charges, and gives any maximum of the density on a bond between two like atoms of a non-metal or metalloid to those atoms.", "Electrons between the atoms, as in an electride, count as an atom's unless the density has a maximum there.", "The values leave out spin–orbit coupling.", "The remaining notes are on the crystal's structure and ground state.", "r²SCAN puts the magnetic metals Cr, Fe and Co too low in energy beside many of their compounds, so one that has been made can seem unstable, most of all where that element is among its competing phases. r²SCAN puts grey tin, the reference for Sn, about 0.1 eV per atom too far below white tin, the metal (against the real difference in Mehl et al., arXiv:2010.07168). So a metal's formation energy can be about 0.1 eV too high for each Sn atom, as our fit to measured intermetallics also finds, with a wide scatter. That changes its energy above the hull only where elemental Sn is a competing phase."], "caution": "The crystal's structure or ground state is in some doubt; see the notes after the results.", "values": {"mean_charges_e": {"Co": -0.5, "In": 0.37, "Sn": 0.13}, "mean_basin_volumes_Å3": {"Co": 15.4, "In": 19.9, "Sn": 22.9}}, "structure": {"cell": {"a": 6.155}, "sites": [["Co", "4a", 0, 0, 0], ["In", "4c", 0.25, 0.25, 0.25], ["Sn", "4d", 0.75, 0.75, 0.75]], "relaxed_in": "r²SCAN", "starting_structure": "a calculated one from the Open Quantum Materials Database"}, "ground_state": {"method": "r²SCAN", "program": "our DFT code", "energy_above_hull_meV_per_atom": 82, "magnetic_order": "antiferromagnetic"}, "notes_on_the_results": {"notes": ["The remaining notes are on the crystal's structure and ground state.", "Only some starts reach its moments, and DFT often gives such a metal moments that the real one lacks, so this one's may not be real."]}, "run_times": {"this_property": ["Our DFT code, r²SCAN single point with Bader charges (12 atoms, 1,024 k-points, spin-polarised): 2.1 min on 16 vCPUs (Intel Xeon)."]}}